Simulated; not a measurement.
{"formula": "GeSe2", "space_group": "P2_1/c", "property": "vacancy", "of": {"defect": "Ge vacancy", "site": ["Ge", "4e", 0.1708, 0.1492, 0.2772], "charge": 0}, "method": {"name": "r²SCAN+rVV10 supercell, relaxed in a fixed cell", "program": "dft", "known_error": "In 25 pure metals the vacancy's energy was 0.3 eV from the measured one on average and up to 1.1 eV off, and five vacancies other than O's in compounds with a gap were 0.2 to 1.1 eV too low; no alloy or metallic compound was checked, and of magnetic compounds only two oxides, whose O vacancies were 0.3 and 0.9 eV too high."}, "notes": ["It is in a supercell of 96 atoms that repeats every 13.7 Å.", "In the compound the chemical potential of Ge is at most its element's, and wherever it is lower, the vacancy costs less by as much.", "Only the neutral defect was calculated, though in a crystal with a gap a charged one may cost less.", "An element's sites are numbered in the order in which the structure lists them.", "The remaining notes are on the crystal's structure and ground state.", "A real form can lie above another if it is made at high pressure or temperature. DFT can also misrank two forms, as r²SCAN puts rutile above anatase, and hcp Co above bcc.", "The gap in r²SCAN+rVV10 is typically 20 to 30% too narrow, by our tests."], "caution": "The crystal's structure or ground state is in some doubt; see the notes after the results.", "structure": {"cell": {"a": 7.035, "b": 16.937, "c": 11.844, "beta": 90.84}, "sites": [["Ge", "4e", 0.1708, 0.1492, 0.2772], ["Ge", "4e", 0.1592, 0.5005, 0.2994], ["Ge", "4e", 0.342, 0.1537, 0.7216], ["Ge", "4e", 0.326, 0.6903, 0.2269], ["Se", "4e", 0.0824, 0.6605, 0.0948], ["Se", "4e", 0.1585, 0.2449, 0.1334], ["Se", "4e", 0.174, 0.0223, 0.1927], ["Se", "4e", 0.2296, 0.116, 0.9019], ["Se", "4e", 0.2774, 0.0358, 0.6195], ["Se", "4e", 0.326, 0.6775, 0.791], ["Se", "4e", 0.3278, 0.6071, 0.3863], ["Se", "4e", 0.4259, 0.1705, 0.4034]], "relaxed_in": "r²SCAN+rVV10", "starting_structure": "a calculated one from the Materials Project"}, "values": {"formation_energy_with_its_atom_put_in_its_element_eV": 1.71, "element_as": "Ge (space group Fd-3m)", "change_of_net_moment_muB": 0.0}, "ground_state": {"method": "r²SCAN+rVV10", "program": "dft", "energy_above_hull_meV_per_atom": 9, "magnetic_order": "none"}, "notes_on_the_results": {"notes": ["Of the sites that DFT relaxed, the cheapest is Ge1. With no atom moved, it would take 5.50 eV in a run without spin, and perhaps far less with spin.", "Relaxing moves the nearest atoms: 4 Se by 0.22 to 0.66 Å inwards. That counts only the distance from the site, and the whole move is up to 1.12 Å. The distances that shorten by 0.4 Å or more, to under 3.6 Å, are 2 Se–Se from 3.90 to 2.35 Å, 2 Ge–Se from 3.69 to 3.25 Å, 1 Se–Se from 3.94 to 3.35 Å and 1 Ge–Se from 4.07 to 3.37 Å.", "The crystal's gap in r²SCAN+rVV10 is 1.85 eV, and the vacancy leaves no level deep in it, and no free electrons or holes.", "A learned potential (PET-OMat) gave DFT its first guesses. It also pushed the atoms around this vacancy to look for other minima, and found six low ones. None of those led DFT to a clearly lower form. From the undistorted crystal, DFT reached the same energy. 18 further starting structures for DFT, on three of the sites, had a new bond or two between the vacancy's anions. Those gave no clearly lower form. Also relaxed: Ge1 from a pushed guess, 0.05 eV higher (its largest move is Se's 1.30 Å and its shortest new contact is Se–Se at 2.35 Å); Ge1 from another pushed guess, 0.07 eV higher (its largest move is Se's 1.44 Å and its shortest new contact is Se–Se at 2.34 Å); Ge4 from a pushed guess, 0.10 eV higher (its largest move is Se's 1.29 Å and its shortest new contact is Se–Se at 2.35 Å); Ge4 from another pushed guess, 0.21 eV higher; Ge4 from its first guess, 0.25 eV higher; Ge1 from another pushed guess, 0.56 eV higher; Ge1 from another pushed guess, 0.61 eV higher; Ge3 from a pushed guess, 0.72 eV higher; Ge3 from its first guess, 0.88 eV higher; Ge2 from the undistorted crystal, 0.92 eV higher; Ge3 from another pushed guess, 0.96 eV higher; Ge4 from another pushed guess, 0.98 eV higher; and 10 more.", "The remaining notes are on the crystal's structure and ground state.", "The crystal lies 9 meV per atom above another structure of this formula, one from the Materials Project in space group I-42d, whose strongest bonds, judged by their lengths, form a three-dimensional network."]}, "run_times": {"this_property": ["The learned potential PET-OMat, relaxations of a supercell with a vacancy (95 atoms, 4 defect positions): 4.3 min on 16 vCPUs (Intel Xeon).", "r²SCAN+rVV10 relaxation in a fixed cell, 41 runs (4 k-points): from 2.0 min (95 atoms, 7 steps) to 6.0 min (95 atoms, 14 steps) on 16 vCPUs (AMD EPYC), summing to 2.5 h.", "r²SCAN+rVV10 single point, 90 runs: from 22 s (48 atoms, 8 k-points) to 4.1 min (95 atoms, 4 k-points, spin-polarised) on 16 vCPUs, summing to 3.2 h.", "Together these used 92 vCPU-hours.", "Its runs, timed or not, include those on the perfect crystal, but not any shared ones behind its element's energy."]}}